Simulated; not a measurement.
{"material": "Nb5Cu4Si4", "space_group": "I4/m (87)", "method": "Plane-wave PAW DFT in our DFT code, on a perfect, fully ordered crystal, which may really be disordered, or stable only at another pressure or temperature. The main method, r²SCAN, relaxed it at 0 K within its space group, and searched its primitive cell for a lower electronic or magnetic state. Its Fermi surface is in r²SCAN, PBEsol, LAK (the meta-GGA of Lebeda, Aschebrock and Kümmel), HSE06 and r²SCAN with spin–orbit coupling, all from that structure and any moments, with no further search. Spin–orbit coupling is left out unless it's named. The interpolated bands were cut into sheets at a row of energies, for a thermal mean at 295 K, and Chambers's formula was summed over the electrons' semiclassical orbits on them, without magnetic breakdown. Except in any section on phonons, the scattering isn't calculated. Every state is assumed to have either the same mean free path λ or the same relaxation time, whose size then cancels from the weak-field Hall coefficient. In r²SCAN with spin–orbit coupling the sheets are the program's coarser ones, since the run with the usual ones failed. The Hall tensors for assumed scattering in r²SCAN with spin–orbit coupling, at 295 K, and any bands' parts of them, come instead from further runs, in which our own code summed the weak-field limit of Chambers's formula over the sheets' triangles, with no orbits. Those sheets were cut at the usual accuracy, though in r²SCAN with spin–orbit coupling without the program's optional refinement.", "definitions": "The Hall tensor R is that of E = (R B) × J, and is negative for electrons. Its mean is a third of its trace. The Hall density is 1/|eR|, from that mean, and counts the carriers only for a single round pocket. ρλ is the resistivity times an equal path, and its mean is that of the mean conductivity. The Hall mobility is the size of the mean R over the mean resistivity, so in an anisotropic metal it mixes directions. It's left out where the anisotropy is extreme, or puts it above the mobility for every choice of axes. The ballistic conductance is per area of the named plane. x lies along a, y in the plane of a and b, and z at right angles to both.", "tests": "Our tests, as shares of a Hall tensor's largest component (or of 0.5e-10 m³/C, if that is more), for assumed scattering: in the main method, finer meshes and sheets moved about 4,000 metals' tensors at 0 K by a median 0.3%, about one in 100 by over 10%, and the worst by 56%. Our own sum over the triangles stands in for the orbits where the usual sheets failed, where ρλ differs over tenfold between directions, or where the tensors at 0 and 295 K lie very far apart. In PBEsol, VASP with BoltzTraP2 repeated 131 cells of up to 8 atoms within a median 2.5% for equal paths and 5% for equal times, though a tenth were over about 20% off, and the worst 73%. The finer settings moved the mean transverse magnetoresistance at 100 T nm by a median 0.3% of itself and up to 20%, where it's over 0.001%. HSE06's k-mesh is twice as coarse as the others', and neither it nor the phonons' meshes were tested.", "lab_check": "Our Hall coefficients missed their lab check, which was fixed beforehand for equal paths. In 15 nonmagnetic compounds at room temperature, two of them silicides and none an aluminide, the main method's differed from the measured ones by a median 59%, with one sign wrong, and 5 of 14 elements' signs were wrong too. For equal times the compounds' differed by 57%, with no sign wrong. With the phonons' own scattering they differed by 39%, with no sign wrong, in the 14 that gave a value. Most of the measurements are of films or were read off figures, and three doubtful ones were left out. Other studies of three of our worst misses, which we looked for only afterwards, differ from those used by up to tenfold and lie nearer to ours, so these figures may overstate our errors up to twofold.", "doubts": ["Some of these results are doubtful; see the notes after them."], "with_the_phonons'_scattering": "Its phonons weren't calculated, so its stability is unchecked too.", "Hall_coefficient_at_295_K_for_assumed_scattering_1e-10_m3_C": {"r²SCAN": {"equal_mean_free_paths": {"field along a": 1.61, "field along c": -6.69, "mean": -1.15}, "equal_relaxation_times": {"field along a": 0.518, "field along c": -12.8, "mean": -3.93}}, "PBEsol": {"equal_mean_free_paths": {"field along a": 0.949, "field along c": -8.1, "mean": -2.07}, "equal_relaxation_times": {"field along a": -0.21, "field along c": -13.8, "mean": -4.74}}, "LAK": {"equal_mean_free_paths": {"field along a": 2.36, "field along c": -5.38, "mean": -0.219}, "equal_relaxation_times": {"field along a": 1.28, "field along c": -11.6, "mean": -3.0}}, "HSE06": {"equal_mean_free_paths": {"field along a": 3.08, "field along c": -7.26, "mean": -0.364}, "equal_relaxation_times": {"field along a": 2.21, "field along c": -13.4, "mean": -2.99}}, "r²SCAN with spin–orbit coupling": {"equal_mean_free_paths": {"field along a": 1.63, "field along c": -7.34, "mean": -1.36}, "equal_relaxation_times": {"field along a": 1.1, "field along c": -12.9, "mean": -3.57}}}, "its_mean_for_equal_paths": {"sign": "All 5 methods with a value have it negative, though they share that assumption.", "range_across_methods_1e-10_m3_C": 1.85, "as_percent_of_their_mean_size": 180.0}, "from_that_mean": {"r²SCAN": {"sign": "as of electrons", "Hall_density_1e22_per_cm3": 5.41, "Hall_density_per_atom": 0.774, "Hall_mobility_for_each_nm_of_path_cm2_V_s": 0.408}, "PBEsol": {"sign": "as of electrons", "Hall_density_1e22_per_cm3": 3.02, "Hall_density_per_atom": 0.432, "Hall_mobility_for_each_nm_of_path_cm2_V_s": 0.748}, "r²SCAN with spin–orbit coupling": {"sign": "as of electrons", "Hall_density_1e22_per_cm3": 4.6, "Hall_density_per_atom": 0.658, "Hall_mobility_for_each_nm_of_path_cm2_V_s": 0.471}}, "by_band_in_r²SCAN_for_equal_paths": {"about": "The bands near the Fermi level, upwards in energy, but for those with next to no part. Two that a screw axis sticks together on a face of the zone count as one.", "bands": [{"percent_of_the_conductivity": 21.1, "part_of_the_mean_Hall_coefficient_1e-10_m3_C": 5.75}, {"percent_of_the_conductivity": 77.0, "part_of_the_mean_Hall_coefficient_1e-10_m3_C": -4.86}, {"percent_of_the_conductivity": 1.9, "part_of_the_mean_Hall_coefficient_1e-10_m3_C": -2.05}]}, "magnetoresistance": {"about": "The rise of the resistivity in a field, in % and to no finer than 0.001, for equal paths. It depends only on the field times the path. A mean is over fields and currents along x, y and z. These values have no lab check.", "transverse_mean": {"r²SCAN": {"100 T nm": 2.7, "1000 T nm": 60.0}, "PBEsol": {"100 T nm": 2.8, "1000 T nm": 62.0}, "LAK": {"100 T nm": 2.6, "1000 T nm": 58.0}, "HSE06": {"100 T nm": 2.7, "1000 T nm": 57.0}, "r²SCAN with spin–orbit coupling": {"100 T nm": 2.4, "1000 T nm": 58.0}}, "longitudinal_mean": {"r²SCAN": {"100 T nm": 1.3, "1000 T nm": 28.0}, "PBEsol": {"100 T nm": 1.4, "1000 T nm": 29.0}, "LAK": {"100 T nm": 1.3, "1000 T nm": 27.0}, "HSE06": {"100 T nm": 1.5, "1000 T nm": 28.0}, "r²SCAN with spin–orbit coupling": {"100 T nm": 1.2, "1000 T nm": 27.0}}, "in_r²SCAN_at_100_T_nm": {"field along x": {"current along x": 1.4, "current along y": 3.0, "current along z": 1.9}, "field along y": {"current along x": 3.0, "current along y": 1.4, "current along z": 1.9}, "field along z": {"current along x": 3.2, "current along y": 3.2, "current along z": 1.1}}}, "Fermi_surface": {"r²SCAN": {"rho_lambda_1e-16_ohm_m2": {"along a": 31.6, "along c": 23.4, "mean": 28.3}, "mean_speed_1e5_m_s": 3.68, "ballistic_conductance_1e15_S_m2": {"(001)": 0.301, "(100)": 0.249, "(110)": 0.253, "(101)": 0.297, "(111)": 0.292}}, "PBEsol": {"rho_lambda_1e-16_ohm_m2": {"along a": 30.7, "along c": 23.1, "mean": 27.7}, "mean_speed_1e5_m_s": 3.46, "ballistic_conductance_1e15_S_m2": {"(001)": 0.305, "(100)": 0.254, "(110)": 0.26, "(101)": 0.301, "(111)": 0.296}}, "LAK": {"rho_lambda_1e-16_ohm_m2": {"along a": 32.0, "along c": 23.7, "mean": 28.6}, "mean_speed_1e5_m_s": 3.73, "ballistic_conductance_1e15_S_m2": {"(001)": 0.299, "(100)": 0.246, "(110)": 0.25, "(101)": 0.294, "(111)": 0.289}}, "HSE06": {"rho_lambda_1e-16_ohm_m2": {"along a": 32.6, "along c": 23.5, "mean": 28.8}, "mean_speed_1e5_m_s": 4.44, "ballistic_conductance_1e15_S_m2": {"(001)": 0.299, "(100)": 0.243, "(110)": 0.246, "(101)": 0.294, "(111)": 0.289}}, "r²SCAN with spin–orbit coupling": {"rho_lambda_1e-16_ohm_m2": {"along a": 32.5, "along c": 23.6, "mean": 28.8}, "mean_speed_1e5_m_s": 3.59, "ballistic_conductance_1e15_S_m2": {"(001)": 0.297, "(100)": 0.243, "(110)": 0.247, "(101)": 0.292, "(111)": 0.288}}}, "at_0_K": {"Hall_coefficient_1e-10_m3_C": {"r²SCAN": {"equal_mean_free_paths": {"field along a": -1.49, "field along c": -9.73, "mean": -4.24}, "equal_relaxation_times": {"field along a": -2.19, "field along c": -15.9, "mean": -6.77}}}, "largest_change_of_a_component_with_finer_meshes_and_sheets_in_r²SCAN": {"equal_mean_free_paths": {"1e-10_m3_C": 0.024, "percent_of_the_largest_component": 0.2}, "equal_relaxation_times": {"1e-10_m3_C": 0.043, "percent_of_the_largest_component": 0.3}}}, "copper_calculated_likewise": {"Hall_coefficient_at_295_K_1e-10_m3_C": {"with_the_phonons'_scattering": {"r²SCAN": -0.399, "PBEsol": -0.389, "RPBE": -0.477}, "equal_mean_free_paths": {"r²SCAN": -0.357, "PBEsol": -0.358, "LAK": -0.35, "HSE06": -0.375}, "equal_relaxation_times": {"r²SCAN": -0.452, "PBEsol": -0.453, "LAK": -0.444, "HSE06": -0.472}}, "transverse_magnetoresistance_at_100_T_nm_percent": {"r²SCAN": 0.027, "PBEsol": 0.027, "LAK": 0.027, "HSE06": 0.028}}, "structure_in_r²SCAN": {"conventional_cell": {"lengths_A": [10.1754, 10.1754, 3.5924], "angles_deg": [90.0, 90.0, 90.0]}, "primitive_vectors_A": [[-5.0877, 5.0877, 1.7962], [5.0877, -5.0877, 1.7962], [5.0877, 5.0877, -1.7962]], "fractional_sites": [["Nb", 0.0, 0.0, 0.0], ["Nb", 0.3704, 0.3042, 0.6746], ["Nb", 0.6296, 0.6958, 0.3254], ["Nb", 0.3042, 0.6296, 0.9338], ["Nb", 0.6958, 0.3704, 0.0662], ["Cu", 0.581, 0.1035, 0.6844], ["Cu", 0.419, 0.8965, 0.3156], ["Cu", 0.1035, 0.419, 0.5225], ["Cu", 0.8965, 0.581, 0.4775], ["Si", 0.2536, 0.0586, 0.3122], ["Si", 0.7464, 0.9414, 0.6878], ["Si", 0.0586, 0.7464, 0.805], ["Si", 0.9414, 0.2536, 0.195]]}, "notes_on_the_results": {"doubts": ["In r²SCAN its bands' parts of the mean Hall coefficient for equal paths nearly cancel, so unequal scattering could change even its sign."]}, "run_times": ["relaxation of the crystal in our DFT code, with no result as it ran out of memory: 1,934 s on 32 vCPUs (Intel Xeon).", "r²SCAN relaxation of the crystal, with a search for lower electronic states, in our DFT code (13 atoms): 111 s on one H100.", "r²SCAN Fermi sheets at 295 K, with their orbits in a magnetic field, in our DFT code (13 atoms): 332 s on 16 vCPUs (Intel Xeon).", "r²SCAN Fermi sheets at 0 K, with their orbits in a magnetic field, in our DFT code, 2 runs (13 atoms): 138 to 324 s each on 16 vCPUs (AMD EPYC 9755, Intel Xeon).", "PBEsol Fermi sheets at 295 K, with their orbits in a magnetic field, in our DFT code (13 atoms): 611 s on 16 vCPUs (AMD EPYC 9755).", "LAK Fermi sheets at 295 K, with their orbits in a magnetic field, in our DFT code (13 atoms): 200 s on 16 vCPUs (AMD EPYC).", "HSE06 Fermi sheets at 295 K, with their orbits in a magnetic field, in our DFT code (13 atoms): 1,161 s on 16 vCPUs (AMD EPYC 9755).", "r²SCAN with spin–orbit coupling Fermi sheets at 295 K, with their orbits in a magnetic field, in our DFT code, in which at least one calculation stopped for want of memory: 317 s on 16 vCPUs (AMD EPYC 9R45).", "r²SCAN with spin–orbit coupling Fermi sheets at 295 K, with their orbits in a magnetic field, in our DFT code (13 atoms): 209 s on 16 vCPUs (AMD EPYC).", "r²SCAN with spin–orbit coupling Fermi sheets at 295 K, for the sum over their triangles, in our DFT code (13 atoms): 327 s on 16 vCPUs (AMD EPYC)."]}